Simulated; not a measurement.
{"material": "amorphous Ti₀.₉Hf₀.₁O₂ on GaN", "family": "amorphous insulators on GaN and silicon carbide", "design": {"channel": "GaN", "host": "Ti", "guest": "Hf", "share": 0.1, "nitrogen": 0}, "what": "band alignment of amorphous Ti₀.₉Hf₀.₁O₂ on GaN(0001)", "method": "The line-up is the mean of 9 stacks in r²SCAN, and the insulator's edges are the median of 6 vibrating cells in dielectric-dependent PBE0. All were quenched with the learned potential PET-MAD. The channel's edges are HSE06's, with spin–orbit coupling. The code is our DFT code, but for the channel's lattice and spin–orbit shift and the permittivity, which are VASP's. The interfaces are abrupt, with no interlayer. A stack has a gap if r²SCAN gives it over 0.3 eV at its one k-point. The others are averaged in, and the barriers are unsound if they are the majority. VASP is version 6.6.1, in our patched build r9 for the channel, and our patched build r10 for the permittivity. Stacks and cells of the glass are tested by their structures, with limits of our own, and those that fail are left out of the means. A stack fails if no chain of bonds leads through its insulator, if it holds a molecule of N₂, or if it partly crystallised. A cell of the glass fails for either of the last two reasons, and also counts as partly crystallised if neighbouring cations' bond-order vectors q₆ overlap by over 0.5 on average. One with a bond between two anions is also run in r²SCAN on 2×2×2 k-points, and fails unless it has a gap of at least 0.5 eV there. Any that fail several tests are counted under only one. The method's own check against measurements was made without these tests. In 4 of the 6 cells of the glass that count, the conduction edge passes over a different number of empty levels in the snapshot than at rest, so its shift with the vibrations is partly a change of level. PET-MAD gives forces in two ways, as the gradient of its energy and by a quicker direct prediction, which needn't agree with it. The glass alone was quenched with the gradient. The stacks, and the glasses in the method's own check against measurements, were quenched with the direct forces. On average, the middles of the stacks' films are 92% as dense as the glass. The optical permittivity is from r²SCAN in VASP.", "check_against_measurements": {"summary": "Barriers for holes were compared with 18 photoemission values from three groups, mostly of simple oxides on GaN. A change of insulator within one group's values was 0.63 eV off, against 1.03 eV for predicting no change, but among the metal oxides alone it was hardly better than predicting no change. Barriers for electrons failed the same check (1.6 eV off, no better than no change), and oxynitrides, the interface's own dipole and the other properties are unchecked.", "properties": {"barrier for holes": {"bar": "missed, with an error in a change of 0.63 eV, where 0.5 was allowed and predicting no change gives 1.03", "least_change_taken_as_resolved": "0.65 eV"}}, "failed": {"barrier for electrons": "an error in a change of 1.63 eV, against a bar of 0.50 and 1.60 for predicting no change"}}, "known_limit": "Against 12 measured cases on GaN and SiC, ten of this method's conduction edges were within about 0.8 eV, as often high as low. MgO's was about 3 eV too low, and that of an oxide of Al and Ti 1.5 eV too high. So a change in the barrier for electrons between insulators was no better than predicting none.", "caveats": ["By our own rule, a cell is partly crystallised if its cations' strongest Bragg peak is over half a perfect crystal's. Glassy ones have 0.15 to 0.4 of it, and some lie between.", "The hybrid's gaps of these glasses can miss those of real films by about 2 eV either way. Silica's is 9.9 eV against a measured 8.9 (Afanas'ev and Stesmans, 2000), and MgO's barriers on GaN are 2.3 eV for holes and 0.1 for electrons, against a measured 1.2 and 2.8 (Supardan and colleagues, 2019)."], "against_photoemission": "This very pair wasn't compared. In the check's TiO₂ on GaN, the insulator's conduction edge over the channel's valence edge is 0.53 eV above one group's measured value, and the barrier for holes is 0.34 eV above one group's measured value. This design may miss by another amount.", "percent_of_stacks_with_a_gap": 100.0, "channel_gap_ev": 3.154, "values": {"electron_barrier_ev": 0.725, "hole_barrier_ev": 0.862, "insulator_gap_ev": 4.741, "density_g_cm3": 3.774, "optical_permittivity": 4.511}, "standard_errors_of_sampling": {"electron_barrier_ev": 0.077, "hole_barrier_ev": 0.107, "insulator_gap_ev": 0.14, "density_g_cm3": 0.066, "optical_permittivity": 0.093}, "tests_of_the_structures": {"stacks": {"calculated": 10, "passed": 9, "partly_crystallised": 1}, "cells_of_the_glass": {"calculated": 6, "passed": 6}}, "definitions": "The barrier for holes is the channel's valence edge less the insulator's, and that for electrons is the insulator's conduction edge less the channel's. By our own rule, the glass's valence edge passes over one filled level for every 20 anions, which in oxides usually puts it 0.2 to 0.7 eV under the highest, and with nitrogen can put it further. Its conduction edge passes over up to as many empty levels that are spread over fewer than ten atoms.", "run_times": ["r²SCAN and HSE06 on the channel's crystal in our DFT code (4 atoms): 11 s on 16 vCPUs (Intel Xeon).", "melt and quench of the insulator on the channel with PET-MAD, 10 runs (288 atoms): 670 to 1,831 s each on 16 vCPUs (AMD EPYC, Intel Xeon).", "r²SCAN relaxation of the stack in our DFT code, 10 runs (378 atoms): 423 to 1,673 s each on 16 vCPUs (Intel Xeon).", "melt, quench and vibrations of the glass with PET-MAD, on its energy's gradient, 6 runs (102 atoms): 3,449 to 3,551 s each on 4 vCPUs (AMD EPYC).", "r²SCAN relaxation of the glass in our DFT code, 6 runs (102 atoms): 128 to 396 s each on 16 vCPUs (AMD EPYC, Intel Xeon).", "levels of the glass in our DFT code, once with HSE06 and twice with dielectric-dependent PBE0, 6 runs (102 atoms): 291 to 776 s each on 16 vCPUs (AMD EPYC, Intel Xeon)."]}